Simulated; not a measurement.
{"formula": "Y3ZrO", "space_group": "Pm-3m", "property": "relaxed structure and formation energy", "method": {"name": "r²SCAN", "program": "dft", "known_error": "On compounds other than oxides and halides in our tests, it missed measured formation enthalpies by 0.06 eV per atom and volumes by 1.6% on average. Its competing phases and elements may have used one too. Put on one zero, their energies agreed within 0.13 meV per atom in nine of ten, but about one magnetic run in fifty ended in another state."}, "notes": ["A learned potential took the relaxation's first steps, and DFT finished it. No distortion of lower symmetry was looked for, except any that an order of spins or orbitals brings, so the crystal may be unstable against one.", "The hull is built from a list of measured and predicted phases of these elements, in the same method. Most of those were relaxed by a learned potential and then loosely by DFT, which in a few left the potential's cell as it was.", "In our tests the cohesive energies of 22 transition metals missed by 0.4 eV per atom on average, and a compound carries its elements' errors in proportion.", "The states at the Fermi level are averaged over about 0.1 eV.", "The formation energy is relative to hcp Y (ferromagnetic in r²SCAN, unlike the real metal; the moments lower it by about 40 meV per atom), ω-Zr (lower in r²SCAN than its usual form) and O₂ molecules.", "Our list of phases has no other structure of this formula, so none was compared.", "r²SCAN can give a metal moments that are too large, or that the real one lacks, and can choose the wrong order."], "caution": "Some of these results are doubtful; see the notes after them.", "structure": {"cell": {"a": 4.886}, "sites": [["Y", "3c", 0, 0.5, 0.5], ["Zr", "1a", 0, 0, 0], ["O", "1b", 0.5, 0.5, 0.5]], "relaxed_in": "r²SCAN", "before_relaxation": {"source": "a calculated one from the Alexandria database", "space_group": "Pm-3m", "cell": {"a": 4.853}, "sites": [["Y", "3c", 0, 0.5, 0.5], ["Zr", "1a", 0, 0, 0], ["O", "1b", 0.5, 0.5, 0.5]]}}, "values": {"formation_energy_eV_per_atom": -1.164, "energy_above_hull_meV_per_atom": 127, "cohesive_energy_eV_per_atom": 5.34, "band_gap_eV": 0.0, "states_at_fermi_level_per_eV_per_atom": 0.73, "unenhanced_sommerfeld_coefficient_mJ_per_K2_per_mol_of_atoms": 1.71, "density_g_per_cm3": 5.32, "volume_Å3_per_atom": 23.33, "magnetic_order": "antiferromagnetic", "kind_of_order_is_decided_in_this_method": true, "net_moment_μB_per_formula_unit": 0.0, "dimensions_of_bonding": 3, "is_polar": false, "nearest_neighbours_Å": {"Y–O": 2.44, "Y–Zr": 3.46}, "neighbours": {"Y": "2 O at 2.44 Å (180° apart), 8 Y at 3.46 Å and 4 Zr at 3.46 Å", "Zr": "12 Y at 3.46 Å [cuboctahedron]", "O": "6 Y at 2.44 Å [OY₆ octahedron]"}, "lowest_mixture_of_other_formulas": [{"formula": "Y", "share_of_atoms": 0.467}, {"formula": "Y2O3", "space_group": "Ia-3", "share_of_atoms": 0.333, "formation_energy_eV_per_atom": -3.871, "structure_is_from": "the Materials Project"}, {"formula": "Zr", "share_of_atoms": 0.2}], "energy_above_that_mixture_meV_per_atom": 127}, "notes_on_the_results": {"notes": ["In its magnetic order, a distortion strains the crystal by up to 2.9%, which is averaged out in the structure that is given."]}, "run_times": {"relaxation_and_ground_state": ["The learned potential PET-MAD, first guess at the structure, which DFT may not use (5 atoms): 8 s on 4 vCPUs (AMD EPYC).", "r²SCAN single point, 13 runs: from 4 s (5 atoms, 7×7×7 k-mesh, light settings) to 25 s (10 atoms, 250 k-points, spin-polarised, light settings) on 4 vCPUs (AMD EPYC), summing to 2.8 min.", "r²SCAN single point (10 atoms, 384 k-points, spin-polarised): 17 s on 16 vCPUs (AMD EPYC).", "r²SCAN relaxation, 3 runs (5 atoms, spin-polarised): from 9 s (500 k-points, 2 steps) to 18 s (686 k-points, 4 steps) on 4 vCPUs (AMD EPYC), summing to 43 s.", "r²SCAN relaxation (10 atoms, 192 k-points, spin-polarised, 5 steps): 15 s on 16 vCPUs (AMD EPYC).", "r²SCAN single point with band energies (10 atoms, 384 k-points, bands at 123 k-points, spin-polarised): 21 s on 16 vCPUs (AMD EPYC).", "Together these used 29 vCPU-minutes."]}}